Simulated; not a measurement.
{"formula": "Ra2CrN3", "space_group": "P-1", "property": "relaxed structure and formation energy", "method": {"name": "r²SCAN", "program": "dft", "known_error": "On compounds other than oxides and halides in our tests, it missed measured formation enthalpies by 0.06 eV per atom and volumes by 1.6% on average."}, "notes": ["DFT took every step of the relaxation. No distortion of lower symmetry was looked for, except any that an order of spins or orbitals brings, so the crystal may be unstable against one.", "The values with spin–orbit coupling rest on a further run, with no atom moved. All the others leave it out.", "The hull is built from a list of measured and predicted phases of these elements, in the same method. Most of those were relaxed by a learned potential and then loosely by DFT, which in a few left the potential's cell as it was.", "In our tests the cohesive energies of 22 transition metals missed by 0.4 eV per atom on average, and a compound carries its elements' errors in proportion.", "A label such as Ra1 counts that element's sites, in the structure's order.", "The formation energy is relative to bcc Ra, antiferromagnetic bcc Cr and N₂ molecules.", "Rough estimates, from structures that learned potentials relaxed, put some other structures of this formula higher, and DFT didn't calculate them.", "Nearly all the compounds of Ra from which the hull is built are copies of like elements' compounds, so a missing competing phase is likelier than usual.", "Radium has no stable isotope, so this crystal is radioactive."], "structure": {"cell": {"a": 6.113, "b": 6.421, "c": 7.198, "alpha": 72.99, "beta": 67.4, "gamma": 63.96}, "sites": [["Ra", "2i", 0.0823, 0.1842, 0.1665], ["Ra", "2i", 0.3389, 0.5585, 0.3074], ["Cr", "2i", 0.3691, 0.0554, 0.6723], ["N", "2i", 0.1507, 0.3316, 0.7264], ["N", "2i", 0.3186, 0.9268, 0.4961], ["N", "2i", 0.4013, 0.8554, 0.886]], "relaxed_in": "r²SCAN", "before_relaxation": {"source": "a guess, made by putting other elements into another crystal's structure, with its cell estimated from like compounds, by learned potentials and a fit to DFT's volumes", "space_group": "P-1", "cell": {"a": 6.165, "b": 6.547, "c": 7.264, "alpha": 73.07, "beta": 67.68, "gamma": 64.2}, "sites": [["Ra", "2i", 0.0837, 0.1839, 0.1656], ["Ra", "2i", 0.3394, 0.5589, 0.3065], ["Cr", "2i", 0.3678, 0.0553, 0.6749], ["N", "2i", 0.142, 0.3365, 0.7303], ["N", "2i", 0.3181, 0.9183, 0.4953], ["N", "2i", 0.4063, 0.8465, 0.8924]]}}, "values": {"formation_energy_eV_per_atom": -0.899, "energy_above_hull_meV_per_atom": 0, "cohesive_energy_eV_per_atom": 4.36, "band_gap_eV": 0.85, "gap_is_direct": false, "least_direct_gap_eV": 0.89, "density_g_per_cm3": 7.83, "volume_Å3_per_atom": 19.31, "magnetic_order": "none", "formation_energy_with_spin_orbit_eV_per_atom": -0.901, "band_gap_with_spin_orbit_eV": 0.86, "least_direct_gap_with_spin_orbit_eV": 0.9, "dimensions_of_bonding": 3, "is_polar": false, "nearest_neighbours_Å": {"Cr–N": 1.71, "Ra–N": 2.85}, "neighbours": {"Ra1": "7 N at 2.86 to 3.24 Å", "Ra2": "7 N at 2.85 to 3.40 Å [2 more N at 3.92 to 3.97 Å]", "Cr": "4 N at 1.71 to 1.88 Å and 1 Cr at 2.49 Å [CrN₄ tetrahedron, uneven bonds, angles 96 to 116°]", "N1": "1 Cr at 1.73 Å and 5 Ra (4 at 2.85 to 2.99 and 1 at 3.40 Å)", "N2": "2 Cr at 1.86 and 1.88 Å (84° apart) and 4 Ra at 2.89 to 3.17 Å", "N3": "1 Cr at 1.71 Å and 5 Ra at 2.86 to 3.24 Å"}, "shortest_distances_of_other_pairs_Å": {"Ra–Cr": 3.4, "Ra–Ra": 3.6}, "lowest_mixture_of_other_formulas": [{"formula": "Ra3CrN4", "space_group": "Pnma", "share_of_atoms": 0.667, "formation_energy_eV_per_atom": -0.833, "structure_is_by_analogy": true}, {"formula": "RaCrN2", "space_group": "Cmce", "share_of_atoms": 0.333, "formation_energy_eV_per_atom": -0.878, "structure_is_by_analogy": true}], "energy_above_that_mixture_meV_per_atom": -51}, "notes_on_the_results": {"notes": ["Through its 7 N, Ra1 shares a face with 1 Ra, edges with 9 Ra and 3 Cr, and corners with 5 Ra and 3 Cr. Through its 7 N, Ra2 shares faces with 2 Ra, edges with 7 Ra and 3 Cr, and corners with 5 Ra and 3 Cr. Through its 4 N, Cr shares edges with 6 Ra and 1 Cr, and corners with 6 Ra.", "The relaxed crystal is itself among the listed phases, one built by analogy with a form of Sr₂CrN₃.", "No lower state came from starting with parallel or opposed spins.", "The band gap is indirect, from the zone-boundary point k = (0.5, 0, 0.5) to a point near k = (0.1, −0.25, 0.21). The least direct gap lies at a point near k = (0.11, −0.24, 0.2). Here k is in the reciprocal axes of the conventional cell.", "At its size, the gap in r²SCAN is typically 20 to 40% too narrow, by our tests, and can be under half the real one."]}, "run_times": {"relaxation_and_ground_state": ["r²SCAN single point, 3 runs (12 atoms): from 27 s (80 k-points, light settings) to 3.1 min (48 k-points, spin-polarised) on 4 vCPUs (Intel Xeon), summing to 4.1 min.", "r²SCAN single point, 4 runs (12 atoms): from 18 s (180 k-points) to 64 s (80 k-points, spin-polarised, light settings) on 16 vCPUs (Intel Xeon), summing to 2.5 min.", "r²SCAN relaxation (12 atoms, 80 k-points, 8 steps): 58 s on 16 vCPUs (Intel Xeon).", "r²SCAN single point with band energies, 3 runs (12 atoms, 100 k-points): from 11 s (bands at 15 k-points) to 35 s (bands at 302 k-points) on 16 vCPUs (Intel Xeon), summing to 64 s.", "r²SCAN+SOC single point with band energies (12 atoms, 48 k-points, bands at 16 k-points): 68 s on 16 vCPUs (Intel Xeon).", "Together these used 1.8 vCPU-hours."]}}